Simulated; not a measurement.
{"material": "amorphous Hf₀.₈Mg₀.₂O₁.₈ on monolayer MoSe₂", "family": "amorphous insulators on monolayer channels", "design": {"channel": "MoSe2", "host": "Hf", "guest": "Mg", "share": 0.2, "nitrogen": 0}, "what": "band alignment of amorphous Hf₀.₈Mg₀.₂O₁.₈ and monolayer MoSe₂, as the mean of 16 stacks", "method": "A stack is periodic, with one perfect trigonal prismatic sheet of 12 formula units between the two faces of a film of the insulator. The film was melted and quenched alone by the learned potential PET-MAD, with every mass set to 25 u, and four hydrogens on each face, which extra anions balance (two H₂O in an oxide). Restraints kept it within 21 Å, the anions apart, and each hydrogen on an anion near its face. That potential, with D3's dispersion, laid the sheet on the film and set the stack's height. Then r²SCAN+rVV10 relaxed its atoms for up to about eight steps at Γ, and r²SCAN at one other k-point lined up the sheet and the film's middle by the potentials at their atoms. The insulator's edges are medians over 6 cells of the glass alone, which PET-MAD quenched and r²SCAN relaxed. They are from PBE0 with 1/ε∞ of exact exchange, in one snapshot of PET-MAD's zero-point and 300 K vibrations. The sheet is cut from the 2H crystal, as r²SCAN+rVV10 relaxes that. Its edges are the free sheet's in HSE06, each moved as spin–orbit coupling moves r²SCAN's. The code is our DFT code, but for the crystal, the spin–orbit shifts and the glass's ε∞, which are VASP's. The optical permittivity is from r²SCAN in VASP.", "check_against_measurements": {"summary": "This method failed its check, against 20 barriers for holes by photoemission on MoS₂ and WS₂ of one or more layers. A change of insulator was 1.31 eV off (root mean square), where 0.5 was allowed and predicting no change gives 1.28. The values were 1.0 eV off, and the worst, one each of TiO₂ and ZnO, 2.5 eV. Three changes of channel on silica were 0.95 eV off, against 0.57. Six conduction edges by internal photoemission were from 0.4 eV too low to 1.4 eV too high. These figures are from before hydrogen was tethered to the anions in the melt. The channel's gap, which the barrier for electrons subtracts, is unchecked, as are the density, the permittivity and the bonds.", "properties": {}}, "caveats": ["The barriers rest on the dipoles of the film's faces, which the potential and the assumed amount of hydrogen set, and the standard errors leave that out. The potential feels no long-range field, and nothing keeps a film unpolarised. So a stack's barriers are for the film's middle, between faces whose own can differ by 2 eV. An insulator that is grown on a sheet may meet it quite differently, and its screening of the sheet's gap isn't included.", "A stack has a gap if r²SCAN gives it over 0.3 eV at its one k-point. The others are averaged in, and the mean is unsound if they are the majority.", "By our own rule, a cell is partly crystallised if its cations' strongest Bragg peak is over half a perfect crystal's. Glassy ones have 0.15 to 0.4 of it, and some lie between.", "The hybrid's gaps of these glasses can miss those of real films by about 2 eV either way. Silica's is 9.9 eV against a measured 8.9 (Afanas'ev and Stesmans, 2000).", "The quick quench leaves defects in some films, such as molecules of water, or silicon with under four anions."], "percent_of_stacks_with_a_gap": 100.0, "channel_gap_ev": 1.799, "values": {"electron_barrier_ev": 2.124, "hole_barrier_ev": 2.266, "insulator_gap_ev": 6.189, "density_g_cm3": 8.253, "optical_permittivity": 3.931}, "standard_errors_of_sampling": {"electron_barrier_ev": 0.089, "hole_barrier_ev": 0.079, "insulator_gap_ev": 0.118, "density_g_cm3": 0.106, "optical_permittivity": 0.052}, "standard_deviation_between_stacks_ev": 0.222, "with_the_glass_edges_from": {"r2scan": {"electron_barrier_ev": 1.51, "hole_barrier_ev": 1.297}, "hse06": {"electron_barrier_ev": 1.865, "hole_barrier_ev": 2.01}, "dielectric_dependent_pbe0_at_rest": {"electron_barrier_ev": 2.227, "hole_barrier_ev": 2.452}}, "partly_crystallised_but_counted_with_the_rest": {"stacks": "0 of 16", "cells_of_the_glass": "1 of 6"}, "estimate_for_four_sheets": {"how": "No such stack was calculated. Four free sheets' edges are placed by the potentials at their outermost sheet's atoms, in the monolayer's line-up. They are from a 6×6 k-mesh, which can widen the gap by about 0.1 eV.", "electron_barrier_ev": 2.163, "hole_barrier_ev": 2.487, "channel_gap_ev": 1.539}, "definitions": "The barrier for holes is the channel's valence edge less the insulator's, and that for electrons is the insulator's conduction edge less the channel's. By our own rule, the glass's valence edge passes over one filled level for every 20 anions, which in oxides usually puts it 0.2 to 0.7 eV under the highest, and with nitrogen can put it further. Its conduction edge passes over up to as many empty levels that are spread over fewer than ten atoms.", "run_times": ["r²SCAN and HSE06 on the channel in our DFT code, 2 runs (3 to 12 atoms): 10 to 58 s each on 16 vCPUs (AMD EPYC).", "melt, quench and vibrations of the glass with PET-MAD, 6 runs (98 atoms): 1,162 to 2,651 s each on 4 vCPUs (AMD EPYC, Intel Xeon).", "r²SCAN relaxation of the glass in our DFT code, 6 runs (98 atoms): 187 to 298 s each on 16 vCPUs (AMD EPYC).", "levels of the glass in our DFT code, once with HSE06 and twice with dielectric-dependent PBE0, 6 runs (98 atoms): 358 to 426 s each on 16 vCPUs (AMD EPYC).", "melt and quench of the film with PET-MAD, 16 runs (138 atoms): 1,072 to 2,748 s each on 4 vCPUs (AMD EPYC, Intel Xeon).", "relaxation of the sheet on the film with PET-MAD and D3, 16 runs (174 atoms): 331 to 861 s each on 4 vCPUs (AMD EPYC, Intel Xeon).", "r²SCAN+rVV10 relaxation of the stack in our DFT code, 16 runs (174 atoms): 94 to 286 s each on 16 vCPUs (AMD EPYC, Intel Xeon)."]}